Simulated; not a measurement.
{"formula": "Y2Au6In", "space_group": "C2/m", "property": "plasma frequency and Fermi velocity", "method": {"name": "r²SCAN", "program": "The DFT code and BoltzTraP2 26.3.1", "known_error": "In our tests on 28 metals, its plasma frequencies missed the measured ones by 13% in the median and were mostly too high, most of all in the magnets Fe and FeSn, at 1.7 and 2.6 times the measured."}, "notes": ["BoltzTraP2 interpolated the bands from 2348 irreducible k-points. The sums over the Fermi surface are at 300 K, without spin–orbit coupling. The plasma frequency is Drude's, unscreened. All electrons are taken to have one mean free path λ, which isn't calculated. Correlations that make electrons heavier are left out."], "values": {"plasma_frequency_eV": 4.1, "rms_fermi_velocity_1e5_m_per_s": 6.12, "resistivity_times_mean_free_path_1e-16_ohm_m2": 19.6, "lowest_plasma_frequency_eV": 3.22, "highest_plasma_frequency_eV": 4.92, "resistivity_times_mean_free_path_along_best_axis_1e-16_ohm_m2": 13.9, "resistivity_times_mean_free_path_along_worst_axis_1e-16_ohm_m2": 29.7}, "structure": {"cell": {"a": 5.22, "b": 15.708, "c": 5.142, "beta": 119.62}, "sites": [["Y", "4g", 0, 0.1602, 0], ["Au", "4i", 0.3531, 0, 0.1809], ["Au", "8j", 0.1626, 0.33, 0.3264], ["In", "2c", 0, 0, 0.5]], "relaxed_in": "r²SCAN", "starting_structure": "a calculated one from the Alexandria database"}, "ground_state": {"method": "r²SCAN", "program": "dft", "energy_above_hull_meV_per_atom": 61, "magnetic_order": "none"}, "notes_on_the_results": {"notes": ["The plasma frequency is 4.92 eV normal to the ab plane, 3.98 along a and 3.22 along b, with a root mean square of 4.10. On their own k-mesh, these sums have 0.35 states per eV and atom at the Fermi level.", "The resistivity times λ is 13.9 × 10⁻¹⁶ Ω m² at 4° from the normal to the ab plane, 21.0 at 4° from a and 29.7 along b, with a harmonic mean of 19.6."]}, "run_times": {"this_property": ["r²SCAN single point with band energies, 9 runs (9 atoms, 280 k-points): from 8 s (bands at 136 k-points) to 44 s (bands at 320 k-points) on 16 vCPUs, summing to 3.5 min.", "BoltzTraP2, band interpolation and Boltzmann transport, 4 runs (9 atoms, 5 bands): from 6 s (136 irreducible k-points) to 34 s (2,348 irreducible k-points) on 4 vCPUs (AMD EPYC), summing to 53 s.", "Together these used 60 vCPU-minutes."]}}